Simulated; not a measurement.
{"formula": "YAsP4", "space_group": "P2_1/m", "property": "infrared spectrum", "method": {"name": "r²SCAN, from the harmonic vibrations at Γ and the Born charges", "program": "dft", "known_error": "In our tests of r²SCAN on 200 measured infrared and Raman lines of 41 crystals, half of the frequencies were within 1.6% and nine in ten within 7%, soft ones worst, but no intensity was compared with a measurement."}, "notes": ["By symmetry, the optical modes are 10Ag + 8Bg, seen in Raman spectra alone; and 7Au + 8Bu, seen in infrared spectra alone.", "Only a few kinds of bond are examined in naming a mode's motion, so it may also stretch others.", "The lines are at their harmonic, transverse frequencies. Stability away from Γ wasn't calculated. Intensities are areas, averaged over directions and for a mole of the formula as it's written. A relative one has the largest as 100, and is null where symmetry forbids the line. Brackets give the direction of the field that is absorbed. Only the main shares of the kinetic energy are given."], "caution": "Some of these results are doubtful; see the notes after them.", "values": {"infrared_active_lines": 15, "strongest_line_cm-1": 223, "its_intensity_km_per_mol": 180, "total_intensity_km_per_mol": 652, "highest_polar_longitudinal_frequency_cm-1": 472, "lines": [{"frequency_cm-1": 93, "symmetry": "Ag", "relative_intensity": null, "raman_active": true, "kinetic_energy": "As 52%, Y 35%"}, {"frequency_cm-1": 100, "symmetry": "Ag", "relative_intensity": null, "raman_active": true, "kinetic_energy": "Y 65%, As 33%"}, {"frequency_cm-1": 112, "symmetry": "Au (∥ b)", "relative_intensity": 0, "raman_active": false, "kinetic_energy": "P 66%, As 22%"}, {"frequency_cm-1": 116, "symmetry": "Au (∥ b)", "relative_intensity": 0, "raman_active": false, "kinetic_energy": "P 76%, As 17%"}, {"frequency_cm-1": 122, "symmetry": "Ag", "relative_intensity": null, "raman_active": true, "kinetic_energy": "As 41%, Y 36%, P 23%"}, {"frequency_cm-1": 125, "symmetry": "Bu (⊥ b)", "relative_intensity": 15, "raman_active": false, "kinetic_energy": "As 40%, P 39%, Y 22%"}, {"frequency_cm-1": 148, "symmetry": "Bu (⊥ b)", "relative_intensity": 53, "raman_active": false, "kinetic_energy": "Y 42%, P 31%, As 28%"}, {"frequency_cm-1": 149, "symmetry": "Au (∥ b)", "relative_intensity": 1, "raman_active": false, "kinetic_energy": "P 78%, Y 17%"}, {"frequency_cm-1": 154, "symmetry": "Bg", "relative_intensity": null, "raman_active": true, "kinetic_energy": "Y 77%"}, {"frequency_cm-1": 156, "symmetry": "Bg", "relative_intensity": null, "raman_active": true, "kinetic_energy": "As 67%, Y 21%"}, {"frequency_cm-1": 173, "symmetry": "Bu (⊥ b)", "relative_intensity": 12, "raman_active": false, "kinetic_energy": "P 72%, As 19%"}, {"frequency_cm-1": 190, "symmetry": "Bu (⊥ b)", "relative_intensity": 22, "raman_active": false, "kinetic_energy": "Y 53%, P 29%, As 17%"}, {"frequency_cm-1": 190, "symmetry": "Ag", "relative_intensity": null, "raman_active": true, "kinetic_energy": "Y 54%, As 41%"}, {"frequency_cm-1": 212, "symmetry": "Au (∥ b)", "relative_intensity": 0, "raman_active": false, "kinetic_energy": "P 94%"}, {"frequency_cm-1": 222, "symmetry": "Bu (⊥ b)", "relative_intensity": 2, "raman_active": false, "kinetic_energy": "P 80%, As 17%"}, {"frequency_cm-1": 223, "symmetry": "Au (∥ b)", "relative_intensity": 100, "raman_active": false, "kinetic_energy": "P 68%, Y 30%"}, {"frequency_cm-1": 240, "symmetry": "Bg", "relative_intensity": null, "raman_active": true, "kinetic_energy": "P 93%"}, {"frequency_cm-1": 254, "symmetry": "Bu (⊥ b)", "relative_intensity": 38, "raman_active": false, "kinetic_energy": "P 86%"}, {"frequency_cm-1": 255, "symmetry": "Ag", "relative_intensity": null, "raman_active": true, "kinetic_energy": "P 85%"}, {"frequency_cm-1": 282, "symmetry": "Bg", "relative_intensity": null, "raman_active": true, "kinetic_energy": "P 96%"}, {"frequency_cm-1": 287, "symmetry": "Ag", "relative_intensity": null, "raman_active": true, "kinetic_energy": "P 92%"}, {"frequency_cm-1": 338, "symmetry": "Au (∥ b)", "relative_intensity": 28, "raman_active": false, "kinetic_energy": "P 75%, As 24%"}, {"frequency_cm-1": 348, "symmetry": "Bg", "relative_intensity": null, "raman_active": true, "kinetic_energy": "P 89%"}, {"frequency_cm-1": 355, "symmetry": "Bu (⊥ b)", "relative_intensity": 0, "raman_active": false, "kinetic_energy": "P 78%, As 22%"}, {"frequency_cm-1": 376, "symmetry": "Ag", "relative_intensity": null, "raman_active": true, "kinetic_energy": "P 82%, As 18%"}, {"frequency_cm-1": 436, "symmetry": "Bg", "relative_intensity": null, "raman_active": true, "kinetic_energy": "P 100%", "motion": "stretches P–P"}, {"frequency_cm-1": 442, "symmetry": "Ag", "relative_intensity": null, "raman_active": true, "kinetic_energy": "P 100%", "motion": "stretches P–P"}, {"frequency_cm-1": 458, "symmetry": "Bg", "relative_intensity": null, "raman_active": true, "kinetic_energy": "P 100%", "motion": "stretches P–P"}, {"frequency_cm-1": 466, "symmetry": "Au (∥ b)", "relative_intensity": 0, "raman_active": false, "kinetic_energy": "P 100%", "motion": "stretches P–P"}, {"frequency_cm-1": 467, "symmetry": "Ag", "relative_intensity": null, "raman_active": true, "kinetic_energy": "P 99%", "motion": "stretches P–P"}, {"frequency_cm-1": 467, "symmetry": "Bu (⊥ b)", "relative_intensity": 88, "raman_active": false, "kinetic_energy": "P 100%", "motion": "stretches P–P"}, {"frequency_cm-1": 482, "symmetry": "Bg", "relative_intensity": null, "raman_active": true, "kinetic_energy": "P 100%", "motion": "stretches P–P"}, {"frequency_cm-1": 495, "symmetry": "Ag", "relative_intensity": null, "raman_active": true, "kinetic_energy": "P 99%", "motion": "stretches P–P"}]}, "structure": {"cell": {"a": 5.004, "b": 9.553, "c": 5.418, "beta": 101.84}, "sites": [["Y", "2e", 0.014, 0.25, 0.1562], ["As", "2e", 0.7368, 0.25, 0.6109], ["P", "4f", 0.2887, 0.0255, 0.9042], ["P", "4f", 0.3827, 0.0886, 0.5481]], "relaxed_in": "r²SCAN", "starting_structure": "a calculated one, made by putting other elements into a structure from the Materials Project or the Crystallography Open Database and relaxing it with the learned potential PET-OMat"}, "ground_state": {"method": "r²SCAN", "program": "dft", "energy_above_hull_meV_per_atom": 15, "magnetic_order": "none"}, "notes_on_the_results": {"notes": ["The second strongest line, at 467 cm⁻¹, is 88% as strong as the strongest, so a small error could make them change places.", "The Born charges, as means over directions and each element's atoms, are 2.61 for Y, −0.79 for As and −0.46 for P. A line's dipole needn't follow from the mean Born charges, since their principal values run from 2.17 to 3.15 for Y and from −1.49 to 0.87 for P.", "The remaining notes are on the crystal's structure and ground state.", "In r²SCAN, a gap as narrow as this crystal's is often half the real one, or less."]}, "run_times": {"this_property": ["r²SCAN DFPT Γ-point phonons, permittivity and Born charges with their ground state (12 atoms, 108 k-points, further k-points of its own for the field's response): 5.6 min on 4 vCPUs (Intel Xeon Platinum 8488C)."]}}